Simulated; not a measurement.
{"material": "amorphous SiO₂/largely crystalline HfO₂ with an oxide layer of Lu, at 3.6×10¹⁴ cations/cm²", "family": "thinner and thicker dipole layers between amorphous silica and largely crystalline hafnia", "design": {"dopant": "Lu", "codopant": null, "share": 50, "cations": 4}, "added_cations_1e14_per_cm2": {"Lu": 3.63}, "method": "Learned potentials made this structure. NEP89 quenched the two films, and PET-MAD relaxed them, and then, with every mass set to 25 u, melted the middle of the stack at 5000 K, held it at 3200 K for 4.5 ps, cooled it to 1400 K in 9 ps and then to 100 K, and relaxed it. r²SCAN at 500 eV (PAW, Γ point, dipole correction) then relaxed it for up to 12 steps, towards 0.12 eV/Å. Atoms tagged 0 stayed where the potentials put them, and those tagged 2 moved as one body. The undoped stacks' and crystalline oxides' values were calculated beforehand in the DFT code, with the same PAW files. A threshold shift is the vacuum step of a blank, which is the same stack with a layer of HfO₂, less this stack's. The blank's layer has as many cations as this one. What HSE06 adds to the blank is taken from a blank with eight. No cell was tested for whether bonds still join the silica to the hafnia.", "check_against_measurements": "At this dose the method failed its check. With La, Al and Y, mean shifts from the blank were 0.165 V off, where predicting no shift gives 0.166, though the three came out in the measured order. From the stack with no layer, which wasn't the check's zero, they were 0.05 V off. The measured values were interpolated or scaled from other doses, and the other elements and quantities are unchecked at this one. No measured shift was compared for Lu.", "limits": "There is no silicon channel, gate metal or fixed charge, and the layer was put at the interface by hand. The potentials have no explicit long-range electrostatics. PET-MAD's energies favour large dipoles more than r²SCAN's do, so it probably exaggerates differences between layers. The slab's free faces can set its gap. The melt's height is fixed by an assumed volume for each oxide, which the added thickness mostly repeats.", "note": "This is one small glass. Its step scatters from glass to glass by 0.6 to 1.2 V, depending on the layer, so only the mean of many is a prediction. A state's shares are as the DFT code divides it among the atoms, and another division would give other shares.", "zero_of_the_shifts": "The blank only adds HfO₂ to HfO₂, which should shift nothing, yet its vacuum step lies 0.21 ± 0.05 V from that of the stack with no layer, for an unknown cause. So the zero of these shifts is unsure by about that much, and those from the blank were mostly more negative than the measured ones. This layer's mean shift is negative from the blank and positive from the stack with no layer, so the calculation doesn't show which way it moves a threshold.", "threshold_shift_of_all_cells_V": {"mean": -0.047, "standard_error": 0.087, "cells": 128, "mean_from_the_stack_with_no_layer": 0.166}, "r2SCAN": {"vacuum_step_hafnia_less_silica_eV": -2.409, "slab_gap_eV": 3.219, "highest_filled_state_shares": {"Si": 0.02, "O": 0.89, "Hf": 0.0, "Lu": 0.09}, "lowest_empty_state_shares": {"Si": 0.0, "O": 0.4, "Hf": 0.6, "Lu": 0.0}, "threshold_shift_V": 1.72, "largest_force_left_eV_per_angstrom": 0.088, "dopants": {"Lu": {"effective_coordination_number": 5.54, "oxygen_bond_angstrom": 2.213, "share_of_its_oxygens_on_Si": 0.53, "share_of_its_oxygens_on_Hf": 0.58}}, "Si_O_Si_bridges": 43, "oxygens_on_one_Si": 10, "O_O_bonds": 0}, "structure_from_the_learned_potentials": {"cell_angstrom": [10.5, 10.5, 28.0], "elements": "Si O O O O O O O O O Si O Si O O Si Si Si O O O O Si O O O O O Si O O Si O O O Si Si O O O O O O O O Si O Si O O Si Si Si O Si Si Si Si O O Si O O Si O O O Si O O Si O O O Hf Hf Hf O O Hf Hf O O O O Hf O O O Hf O O Hf O O O Hf O O Hf Hf Hf O Hf O O O O Hf O Hf O O O Hf Hf O O O O Hf O Hf O Hf O O O O Hf O O O O O O O Hf O O O O Hf Hf Lu O Lu O O O O Lu O Lu", "tags": "1011111110001011000010010010010011111100010010001011111110001100110001112112111111112222111212121212212112212222211121222121221212221121112112221111111111", "positions_angstrom": [[6.59, 4.287, 12.041], [1.604, 3.578, 8.876], [8.974, 1.56, 9.957], [10.053, 3.741, 10.612], [7.307, 5.287, 13.119], [8.232, 9.61, 9.952], [7.37, 0.302, 12.569], [6.007, 4.782, 10.599], [5.423, 9.579, 11.055], [5.848, 6.997, 9.239], [1.526, 3.075, 7.343], [8.261, 9.441, 5.612], [9.117, 2.552, 11.21], [1.726, 1.472, 7.278], [10.035, 6.164, 12.389], [0.373, 7.319, 11.677], [8.939, 3.014, 6.258], [4.393, 4.19, 7.285], [9.164, 0.213, 7.735], [5.529, 4.785, 6.227], [3.605, 0.809, 10.579], [5.599, 0.946, 6.441], [9.341, 0.075, 6.118], [9.702, 8.517, 11.955], [7.541, 5.536, 7.796], [2.897, 3.779, 6.68], [0.551, 2.505, 14.936], [0.413, 10.182, 5.856], [8.28, 0.438, 9.056], [1.877, 7.255, 12.351], [4.138, 5.215, 8.518], [7.196, 8.347, 6.244], [1.751, 5.083, 10.976], [7.229, 8.218, 12.094], [1.19, 10.396, 10.62], [10.01, 1.651, 13.989], [1.572, 9.093, 9.697], [5.356, 3.707, 12.978], [1.435, 9.415, 8.096], [3.192, 10.084, 6.207], [8.231, 4.339, 5.555], [9.988, 1.835, 12.386], [5.116, 2.912, 7.981], [6.744, 0.899, 8.77], [8.35, 7.026, 10.038], [7.1, 5.345, 6.237], [7.702, 2.66, 7.282], [7.386, 6.855, 8.74], [3.119, 8.756, 10.05], [7.171, 6.848, 5.557], [1.154, 3.706, 10.417], [4.946, 5.786, 9.845], [2.208, 0.941, 11.414], [7.691, 3.146, 11.699], [4.244, 9.932, 10.03], [8.406, 8.398, 10.945], [6.295, 9.619, 12.435], [1.708, 10.411, 6.839], [7.702, 8.119, 7.774], [9.097, 1.572, 5.466], [4.275, 4.255, 14.098], [3.11, 5.032, 13.266], [4.488, 10.1, 8.436], [6.295, 1.896, 7.579], [0.687, 7.782, 10.105], [2.378, 0.68, 12.985], [5.653, 8.899, 6.262], [4.717, 10.113, 6.827], [10.487, 3.394, 6.769], [1.808, 2.492, 11.223], [2.718, 5.911, 11.961], [4.008, 6.281, 11.054], [4.581, 5.892, 22.533], [1.096, 5.987, 18.841], [5.082, 6.025, 16.948], [6.019, 9.395, 21.007], [10.258, 2.361, 17.118], [3.701, 3.061, 15.096], [3.787, 0.48, 16.558], [7.727, 0.572, 18.382], [2.08, 7.779, 18.322], [8.862, 3.875, 16.783], [6.275, 2.301, 18.714], [6.274, 5.903, 18.856], [2.139, 5.894, 22.482], [0.769, 2.394, 21.001], [9.831, 9.394, 22.533], [4.905, 0.645, 20.715], [3.626, 5.402, 18.076], [5.161, 2.182, 16.823], [8.775, 5.995, 18.284], [10.154, 7.644, 20.719], [4.906, 9.317, 17.262], [4.906, 7.643, 20.72], [5.685, 9.538, 13.928], [10.155, 4.145, 20.717], [9.947, 9.531, 16.209], [2.139, 2.394, 22.475], [5.017, 5.36, 15.054], [8.685, 4.142, 22.11], [6.022, 2.394, 21.012], [7.597, 4.049, 18.415], [9.831, 5.893, 22.533], [7.56, 7.646, 18.46], [6.27, 7.71, 16.898], [4.905, 4.142, 20.719], [2.18, 0.641, 20.52], [1.118, 0.672, 16.79], [0.77, 5.895, 21.007], [2.139, 9.397, 22.48], [3.433, 4.141, 22.107], [7.39, 2.396, 22.489], [7.433, 4.139, 20.526], [8.762, 9.217, 18.06], [2.251, 4.11, 18.456], [10.151, 5.786, 16.85], [7.432, 0.649, 20.526], [0.988, 2.321, 18.848], [7.432, 7.643, 20.525], [4.58, 9.393, 22.531], [3.433, 0.642, 22.105], [8.94, 0.798, 16.685], [6.019, 5.892, 21.009], [0.923, 4.177, 16.946], [3.434, 7.642, 22.109], [7.39, 9.397, 22.48], [6.268, 9.36, 18.914], [2.183, 4.145, 20.521], [3.544, 9.469, 18.694], [8.684, 7.643, 22.109], [9.833, 2.392, 22.53], [10.154, 0.643, 20.715], [8.558, 8.786, 15.129], [0.557, 7.692, 16.777], [4.58, 2.391, 22.534], [3.446, 2.488, 18.101], [3.659, 7.688, 16.916], [2.38, 0.641, 18.36], [7.39, 5.895, 22.482], [1.054, 9.428, 18.862], [8.824, 2.319, 18.696], [2.182, 7.643, 20.525], [0.77, 9.394, 21.005], [8.685, 0.643, 22.11], [2.368, 1.343, 14.907], [8.57, 2.238, 14.431], [8.544, 7.054, 13.589], [10.334, 0.121, 14.473], [6.197, 4.175, 16.947], [8.984, 5.885, 15.297], [6.205, 2.252, 15.191], [7.274, 0.412, 14.684], [6.306, 0.371, 16.899], [7.514, 3.995, 14.976]]}, "structure_after_r2SCAN": {"cell_angstrom": [10.5, 10.5, 28.0], "elements": "Si O O O O O O O O O Si O Si O O Si Si Si O O O O Si O O O O O Si O O Si O O O Si Si O O O O O O O O Si O Si O O Si Si Si O Si Si Si Si O O Si O O Si O O O Si O O Si O O O Hf Hf Hf O O Hf Hf O O O O Hf O O O Hf O O Hf O O O Hf O O Hf Hf Hf O Hf O O O O Hf O Hf O O O Hf Hf O O O O Hf O Hf O Hf O O O O Hf O O O O O O O Hf O O O O Hf Hf Lu O Lu O O O O Lu O Lu", "tags": "1011111110001011000010010010010011111100010010001011111110001100110001112112111111112222111212121212212112212222211121222121221212221121112112221111111111", "positions_angstrom": [[6.53, 4.178, 11.889], [1.604, 3.578, 8.876], [9.022, 1.61, 9.834], [10.04, 3.786, 10.607], [7.228, 5.185, 12.961], [8.242, 9.632, 9.975], [7.286, 0.207, 12.508], [5.993, 4.716, 10.468], [5.328, 9.539, 11.06], [5.848, 6.997, 9.239], [1.526, 3.075, 7.343], [8.261, 9.441, 5.612], [9.112, 2.556, 11.108], [1.726, 1.472, 7.278], [10.055, 6.112, 12.349], [0.363, 7.302, 11.658], [8.939, 3.014, 6.258], [4.393, 4.19, 7.285], [9.164, 0.213, 7.735], [5.529, 4.785, 6.227], [3.558, 0.833, 10.505], [5.599, 0.946, 6.441], [9.341, 0.075, 6.118], [9.665, 8.468, 11.959], [7.541, 5.536, 7.796], [2.897, 3.779, 6.68], [0.517, 2.318, 14.766], [0.413, 10.182, 5.856], [8.28, 0.438, 9.056], [1.87, 7.257, 12.341], [4.138, 5.215, 8.518], [7.196, 8.347, 6.244], [1.74, 5.142, 10.888], [7.171, 8.155, 12.029], [1.114, 10.44, 10.527], [9.942, 1.517, 13.82], [1.527, 9.1, 9.678], [5.272, 3.584, 12.783], [1.435, 9.415, 8.096], [3.192, 10.084, 6.207], [8.231, 4.339, 5.555], [9.958, 1.758, 12.24], [5.116, 2.912, 7.981], [6.744, 0.899, 8.77], [8.365, 7.022, 10.024], [7.1, 5.345, 6.237], [7.702, 2.66, 7.282], [7.386, 6.855, 8.74], [3.063, 8.768, 10.067], [7.171, 6.848, 5.557], [1.14, 3.739, 10.4], [4.941, 5.785, 9.816], [2.15, 0.959, 11.309], [7.65, 3.051, 11.589], [4.193, 9.933, 10.009], [8.386, 8.393, 10.929], [6.214, 9.519, 12.411], [1.708, 10.411, 6.839], [7.702, 8.119, 7.774], [9.097, 1.572, 5.466], [4.219, 4.138, 13.914], [3.028, 4.959, 13.179], [4.488, 10.1, 8.436], [6.295, 1.896, 7.579], [0.656, 7.787, 10.099], [2.308, 0.568, 12.853], [5.653, 8.899, 6.262], [4.717, 10.113, 6.827], [10.487, 3.394, 6.769], [1.792, 2.533, 11.234], [2.705, 5.921, 11.908], [4.041, 6.269, 11.066], [4.43, 5.685, 22.266], [0.929, 5.781, 18.593], [4.964, 5.859, 16.744], [5.868, 9.188, 20.739], [10.141, 2.177, 16.876], [3.656, 2.954, 14.923], [3.704, 0.319, 16.32], [7.611, 0.375, 18.162], [1.996, 7.556, 18.043], [8.776, 3.703, 16.593], [6.145, 2.108, 18.492], [6.117, 5.736, 18.607], [1.988, 5.687, 22.214], [0.618, 2.188, 20.734], [9.68, 9.187, 22.266], [4.754, 0.438, 20.448], [3.444, 5.312, 17.865], [5.081, 2.017, 16.597], [8.635, 5.803, 18.078], [10.003, 7.438, 20.451], [4.81, 9.127, 16.933], [4.755, 7.436, 20.452], [5.641, 9.4, 13.922], [10.004, 3.938, 20.45], [9.899, 9.339, 16.058], [1.988, 2.188, 22.207], [5.014, 5.21, 14.85], [8.534, 3.936, 21.843], [5.871, 2.187, 20.744], [7.492, 3.862, 18.185], [9.68, 5.687, 22.265], [7.44, 7.464, 18.2], [6.174, 7.507, 16.627], [4.754, 3.936, 20.451], [2.03, 0.435, 20.252], [1.024, 0.452, 16.546], [0.619, 5.688, 20.74], [1.988, 9.191, 22.212], [3.282, 3.935, 21.84], [7.239, 2.19, 22.222], [7.282, 3.933, 20.259], [8.664, 9.027, 17.885], [2.14, 3.922, 18.195], [10.048, 5.589, 16.668], [7.282, 0.442, 20.259], [0.861, 2.123, 18.588], [7.281, 7.437, 20.258], [4.429, 9.186, 22.263], [3.282, 0.435, 21.837], [8.842, 0.593, 16.504], [5.868, 5.686, 20.741], [0.822, 3.989, 16.701], [3.283, 7.436, 21.841], [7.239, 9.19, 22.212], [6.126, 9.146, 18.645], [2.032, 3.939, 20.253], [3.434, 9.256, 18.382], [8.533, 7.436, 21.842], [9.682, 2.186, 22.263], [10.003, 0.436, 20.448], [8.493, 8.57, 15.035], [0.485, 7.482, 16.545], [4.429, 2.184, 22.266], [3.323, 2.312, 17.846], [3.562, 7.499, 16.615], [2.279, 0.43, 18.107], [7.239, 5.688, 22.214], [0.944, 9.213, 18.591], [8.69, 2.13, 18.475], [2.031, 7.437, 20.257], [0.619, 9.187, 20.738], [8.534, 0.437, 21.842], [2.346, 1.219, 14.747], [8.548, 2.155, 14.318], [8.464, 6.924, 13.471], [10.104, -0.033, 14.294], [6.074, 3.992, 16.753], [8.85, 5.715, 15.148], [6.152, 2.097, 14.998], [7.312, 0.281, 14.598], [6.215, 0.194, 16.68], [7.409, 3.882, 14.789]]}, "run_times": ["melt and quench of 2 cells with the learned potential PET-MAD, 64 runs (154 atoms): 1,735 to 4,875 s each on 4 vCPUs (AMD EPYC, Intel Xeon).", "r²SCAN relaxation, 128 runs (154 atoms): 93 to 988 s each on 16 vCPUs (AMD EPYC, Intel Xeon).", "HSE06 single point, 4 runs (154 atoms): 385 to 633 s each on 16 vCPUs (AMD EPYC, Intel Xeon)."]}